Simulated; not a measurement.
{"title": "Electromigration barriers: the Ir vacancy on Ir(100)", "crystal": {"formula": "Ir", "structure": "fcc", "space group": "Fm-3m (225)", "r²SCAN conventional cell's edges in Å, and its angles": [3.845, 3.845, 3.845, 90.0, 90.0, 90.0]}, "face": "An ideal cut, bare and relaxed, with no search for a reconstruction.", "method": "Plane-wave PAW DFT, in a periodic slab of 80 atoms, 7.6 Å thick, with its lowest layers held, about 15 Å of vacuum and a dipole correction, at the perfect crystal's lattice at 0 K, with no spin–orbit coupling or zero-point energy. The learned potential PET-MAD proposed the starting structures, and gives none of the values. Structures and vibrations are r²SCAN's, without spin, with 0.25 eV of Gaussian smearing and k-points about 0.20 Å⁻¹ apart. Energies are single points on an interpolated mesh that is twice as fine, extrapolated from 0.15 eV of smearing to none, each with a search for lower electronic and magnetic states at 0.29 Å⁻¹. PBEsol and RPBE take those structures, scaled to their own volumes of the crystal. The smooth cutoff's middle is 570 eV in r²SCAN and 360 eV in the others.", "lab_check": "This method missed its lab check. The main method differed from 11 measured barriers of a metal's own adatom, on faces of Al, Cu, Ir, Rh and W, by 22% on average (9 too high), and gave no value for 1 more. Our limit for passing is 20%. Vacancies, formation energies and compounds' faces are unchecked.", "our_tests": "In r²SCAN, on pure metals, larger slabs moved 47 defects' easiest barriers on average by 5% of their mean size (0.29 eV at most, and 8 by over 10%), their formation energies by 10% (0.22 eV, and 22), and 39 activation energies by 4% (0.28 eV, and 7). Denser k-points moved barriers and activation energies by under 1% on average, and δD's prefactor by up to twofold. Compounds' faces weren't tested so. A search can miss a lower form or route. ", "about": "As this defect travels it carries 1 Ir atom the other way. A migration barrier is the highest saddle of the lowest route found on which the defect advances without end, over the lowest form that has the same atoms, which needn't lie on that route. How much it carries depends on its number too, so the activation energy adds its formation energy, with atoms taken from or given to the bulk. δD is its number per area in equilibrium, with its vibrations' entropy, times its diffusion coefficient and an atom's volume, on a terrace with no steps or thermal expansion. Neither δD nor the activation energy is given where it forms for under 0.15 eV in this slab, since a face with so cheap a defect wouldn't stay as it was cut. Rates are from classical harmonic transition-state theory, with the forms in equilibrium with each other, and are poor for barriers under about 0.15 eV. All methods use r²SCAN's vibrations of all the free atoms, in which any mode under 0.7 THz counts as that, but for a saddle's unstable one. Diffusion is that of a walk on the listed hops. A hop with no prefactor of its own takes that of r²SCAN's limiting one, and a form with no vibrations of its own takes the entropy of r²SCAN's lowest. The walk's count of parallel paths can be threefold off. The temperatures stand for a working chip, an accelerated test and the hottest step in making its wiring, at zero pressure. The current's force isn't calculated here. Lengths are in Å, volumes in Å³, charges in e and moments in μB. Bader charges are rough, and are left out where the program found their basins unstable.", "search": {"about": "The potential tried hops of near atoms into an empty site, and of two in a chain where one alone fell back. The defect had to stay within about 5 Å across, with at most three further misplaced atoms or empty sites, and no deeper than 1.6 Å. It sought no saddle over 7 eV. r²SCAN screened the likely hops by single points, and refined the lowest routes by climbing-image elastic bands.", "on the potential": {"forms": 1, "elastic bands": 4}, "in r²SCAN": {"single points": 3, "relaxations": 1, "elastic bands": 1}}, "formation energy of its lowest form, eV": {"r²SCAN": 0.67, "PBEsol": 0.83, "RPBE": 0.59, "spread": "0.24 eV, or 34% of their mean size"}, "supercell": [[10.8752, 0.0, 0.0], [0.0, 10.8752, 0.0], [0.0, 0.0, 23.0]], "top layers of the clean face, in r²SCAN": {"Ir": {"mean Bader charge": -0.06}}, "forms, with energies over each method's lowest": [{"form": 1, "energy, eV": {"r²SCAN": 0.0, "PBEsol": 0.0, "RPBE": 0.0}, "in r²SCAN": {"parts": [{"part": "Ir vacancy", "site's depth under the top": 0.0, "neighbours": {"Ir": "4 at 2.58, 4 at 2.78"}, "neighbours in the perfect cell": {"Ir": "4 at 2.64, 4 at 2.72"}}], "structure": {"elements, in order": "Ir79", "positions": [[0.0, 0.0, 6.5], [1.3594, 1.3594, 8.4225], [0.0, 2.7188, 6.5], [1.3594, 4.0782, 8.4225], [0.0, 5.4376, 6.5], [1.3594, 6.797, 8.4225], [0.0, 8.1564, 6.5], [1.3594, 9.5158, 8.4225], [2.7188, 0.0, 6.5], [4.0782, 1.3594, 8.4225], [2.7188, 2.7188, 6.5], [4.0782, 4.0782, 8.4225], [2.7188, 5.4376, 6.5], [4.0782, 6.797, 8.4225], [2.7188, 8.1564, 6.5], [4.0782, 9.5158, 8.4225], [5.4376, 0.0, 6.5], [6.797, 1.3594, 8.4225], [5.4376, 2.7188, 6.5], [6.797, 4.0782, 8.4225], [5.4376, 5.4376, 6.5], [6.797, 6.797, 8.4225], [5.4376, 8.1564, 6.5], [6.797, 9.5158, 8.4225], [8.1564, 0.0, 6.5], [9.5158, 1.3594, 8.4225], [8.1564, 2.7188, 6.5], [9.5158, 4.0782, 8.4225], [8.1564, 5.4376, 6.5], [9.5158, 6.797, 8.4225], [8.1564, 8.1564, 6.5], [9.5158, 9.5158, 8.4225], [0.0002, 0.0001, 10.3715], [1.33, 1.33, 12.3323], [0.0001, 2.7119, 10.3418], [1.3664, 4.0699, 12.2709], [0.0003, 2.779, 14.0886], [0.0002, 5.4377, 10.337], [1.3665, 6.8056, 12.2709], [0.0004, 5.4378, 14.0842], [0.0001, 8.1635, 10.3418], [1.33, 9.5457, 12.3324], [0.0004, 8.0966, 14.0884], [2.712, 0.0001, 10.3419], [4.0701, 1.3663, 12.271], [2.7791, 0.0003, 14.0885], [2.7185, 2.7184, 10.3339], [4.0825, 4.0824, 12.2845], [2.7047, 2.7045, 14.0869], [2.7117, 5.4377, 10.3398], [4.0825, 6.7932, 12.2845], [2.7141, 5.4378, 14.0869], [2.7185, 8.157, 10.3339], [4.0701, 9.5093, 12.2709], [2.7046, 8.1712, 14.0868], [5.4378, 0.0001, 10.337], [6.8057, 1.3663, 12.271], [5.438, 0.0002, 14.0842], [5.4377, 2.7117, 10.3398], [6.7933, 4.0824, 12.2845], [5.4379, 2.7141, 14.0869], [5.4378, 5.4377, 10.3312], [6.7932, 6.7931, 12.2845], [5.4379, 5.4378, 14.0923], [5.4377, 8.1638, 10.3398], [6.8057, 9.5093, 12.2709], [5.4379, 8.1616, 14.0869], [8.1636, 0.0001, 10.3418], [9.5459, 1.3299, 12.3324], [8.0967, 0.0002, 14.0884], [8.157, 2.7184, 10.3339], [9.5094, 4.07, 12.271], [8.1713, 2.7045, 14.0869], [8.1638, 5.4377, 10.3397], [9.5094, 6.8056, 12.2709], [8.1617, 5.4378, 14.0869], [8.157, 8.157, 10.3339], [9.5459, 9.5457, 12.3323], [8.1713, 8.1712, 14.0868]]}}}], "hops, with energies likewise": [{"hop": 1, "from form": 1, "to form": 1, "moves": ["Ir goes 2.84 Å, from Ir's site to Ir's site"], "saddle, eV": {"r²SCAN": 1.55, "PBEsol": 1.69, "RPBE": 1.47}, "r²SCAN Vineyard prefactor from form 1, THz": 58.0}], "directions": {"in any direction": {"the hops in one period of r²SCAN's route, each in some orientation and sense": [1], "limiting hop": {"r²SCAN": 1, "PBEsol": 1, "RPBE": 1}, "migration barrier, eV": {"r²SCAN": 1.55, "PBEsol": 1.69, "RPBE": 1.47, "spread": "0.22 eV, or 14% of their mean size"}, "rates": {"r²SCAN unstable mode, i THz": 0.8, "r²SCAN Vineyard prefactor from form 1, in the fixed cell, THz": 58.0, "log10 of the passages over one such saddle each way, per second, over the number of defects in the lowest form": {"100 °C": {"r²SCAN": -7.2, "PBEsol": -9.1, "RPBE": -6.1, "spread": 3.0}, "300 °C": {"r²SCAN": 0.1, "PBEsol": -1.1, "RPBE": 0.8, "spread": 1.9}, "400 °C": {"r²SCAN": 2.1, "PBEsol": 1.1, "RPBE": 2.8, "spread": 1.7}}}, "log10 of the defect's own diffusion coefficient at 300 °C, in cm²/s": {"r²SCAN": -15.0, "PBEsol": -16.2, "RPBE": -14.3}, "limiting saddle, in r²SCAN": {"moving atoms": [{"element": "Ir", "off the straight line": 0.42, "neighbours": {"Ir": "1 at 2.47, 1 at 2.60, 2 at 2.70"}, "Bader charge": -0.05}], "structure": {"elements, in order": "Ir79", "positions": [[0.0, 0.0, 6.5], [1.3594, 1.3594, 8.4225], [0.0, 2.7188, 6.5], [1.3594, 4.0782, 8.4225], [0.0, 5.4376, 6.5], [1.3594, 6.797, 8.4225], [0.0, 8.1564, 6.5], [1.3594, 9.5158, 8.4225], [2.7188, 0.0, 6.5], [4.0782, 1.3594, 8.4225], [2.7188, 2.7188, 6.5], [4.0782, 4.0782, 8.4225], [2.7188, 5.4376, 6.5], [4.0782, 6.797, 8.4225], [2.7188, 8.1564, 6.5], [4.0782, 9.5158, 8.4225], [5.4376, 0.0, 6.5], [6.797, 1.3594, 8.4225], [5.4376, 2.7188, 6.5], [6.797, 4.0782, 8.4225], [5.4376, 5.4376, 6.5], [6.797, 6.797, 8.4225], [5.4376, 8.1564, 6.5], [6.797, 9.5158, 8.4225], [8.1564, 0.0, 6.5], [9.5158, 1.3594, 8.4225], [8.1564, 2.7188, 6.5], [9.5158, 4.0782, 8.4225], [8.1564, 5.4376, 6.5], [9.5158, 6.797, 8.4225], [8.1564, 8.1564, 6.5], [9.5158, 9.5158, 8.4225], [0.0115, 0.0067, 10.3453], [1.3412, 1.3387, 12.3023], [-0.0051, 2.7137, 10.346], [1.3565, 4.0755, 12.296], [-0.0234, 2.6888, 14.0946], [-0.0052, 5.4388, 10.3516], [1.3553, 6.8093, 12.2982], [-0.0036, 5.4559, 14.0917], [0.0022, 8.1539, 10.3313], [1.3647, 9.5403, 12.2784], [-0.0297, 8.2671, 14.0925], [2.7177, 0.0037, 10.3365], [4.0781, 1.3707, 12.2759], [2.736, 0.0057, 14.0712], [2.7151, 2.7176, 10.3412], [4.0781, 4.0861, 12.2914], [2.6988, 2.6939, 14.0874], [2.7147, 5.4366, 10.3349], [4.0782, 6.7932, 12.2908], [2.7119, 5.4437, 14.0921], [2.7172, 8.1559, 10.334], [4.0782, 9.5103, 12.2729], [2.6964, 8.1905, 14.0857], [5.4387, 0.0037, 10.3366], [6.8152, 1.3387, 12.3024], [5.4202, 0.0058, 14.071], [5.4413, 2.7176, 10.3412], [6.7998, 4.0757, 12.2958], [5.4575, 2.694, 14.0873], [5.4417, 5.4366, 10.3349], [6.8012, 6.8095, 12.2983], [5.4445, 5.4437, 14.092], [5.4393, 8.1559, 10.334], [6.792, 9.5404, 12.2787], [5.46, 8.1906, 14.0857], [8.1449, 0.0067, 10.3453], [9.5156, 1.3033, 12.344], [9.5199, -0.2808, 14.4014], [8.1616, 2.7136, 10.3461], [9.5159, 4.0628, 12.295], [8.1793, 2.6899, 14.0944], [8.1616, 5.4388, 10.3516], [9.5158, 6.8031, 12.2915], [8.1599, 5.4559, 14.0917], [8.1542, 8.1539, 10.3312], [9.5158, 9.506, 12.1863], [8.1865, 8.2672, 14.0926]]}}}}, "repeated in a wider and thicker slab of 175 sites, with no vibrations": {"formation energy, eV": {"r²SCAN": 0.69, "PBEsol": 0.86, "RPBE": 0.63}, "migration barrier, eV": {"in any direction": {"r²SCAN": 1.33, "PBEsol": 1.49, "RPBE": 1.27}}}, "for reference, copper's vacancy on (111), calculated alike": {"migration barrier, eV": {"r²SCAN": 0.74, "PBEsol": 0.75, "RPBE": 0.63}, "activation energy, with its formation, eV": {"r²SCAN": 1.61, "PBEsol": 1.68, "RPBE": 1.35}}, "run_times": ["r²SCAN relaxation of the crystal, and its stresses in each functional, in the DFT code (1 atoms): 17 s on 16 vCPUs (AMD EPYC).", "r²SCAN relaxation of the clean face in the DFT code, 2 runs (5 to 7 atoms): 6 to 8 s each on 16 vCPUs (AMD EPYC).", "r²SCAN relaxation, 2 runs (80 to 175 atoms): 8 to 13 s each on one H200.", "r²SCAN single point, with a search for lower electronic states, in the DFT code, 6 runs (79 to 175 atoms): 29 to 74 s each on one H200.", "PBEsol single point, with a search for lower electronic states, in the DFT code, 6 runs (79 to 175 atoms): 16 to 18 s each on one H200.", "RPBE single point, with a search for lower electronic states, in the DFT code, 6 runs (79 to 175 atoms): 15 to 24 s each on one H200.", "r²SCAN vibrations in the DFT code, 3 runs (79 to 80 atoms): 25 to 450 s each on one H200.", "search for forms and paths on a learned potential, 2 runs (79 to 174 atoms): 143 to 174 s each on 16 vCPUs (AMD EPYC).", "r²SCAN single points on proposed structures in the DFT code, 2 runs (79 to 174 atoms): 159 to 403 s each on 16 vCPUs (AMD EPYC).", "r²SCAN relaxation, 2 runs (79 to 174 atoms): 125 to 213 s each on 16 vCPUs (AMD EPYC).", "r²SCAN climbing-image elastic band in the DFT code, 2 runs (79 to 174 atoms): 44 to 77 s each on one H200."]}